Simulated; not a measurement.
{"formula": "La5Bi2O12", "space_group": "C2/m", "property": "plasma frequency and Fermi velocity", "method": {"name": "r²SCAN", "program": "The DFT code and BoltzTraP2 26.3.1", "known_error": "In our tests on 28 metals, its plasma frequencies missed the measured ones by 13% in the median and were mostly too high, most of all in the magnets Fe and FeSn, at 1.7 and 2.6 times the measured."}, "notes": ["BoltzTraP2 interpolated the bands from 506 irreducible k-points. The sums over the Fermi surface are at 300 K, without spin–orbit coupling. The plasma frequency is Drude's, unscreened. All electrons are taken to have one mean free path λ, which isn't calculated. Correlations that make electrons heavier are left out."], "caution": "Some of these results are doubtful; see the notes after them.", "values": {"plasma_frequency_eV": 1.28, "rms_fermi_velocity_1e5_m_per_s": 2.95, "resistivity_times_mean_free_path_1e-16_ohm_m2": 90.1, "lowest_plasma_frequency_eV": 0.46, "highest_plasma_frequency_eV": 2.08, "resistivity_times_mean_free_path_along_best_axis_1e-16_ohm_m2": 33.9, "resistivity_times_mean_free_path_along_worst_axis_1e-16_ohm_m2": 737}, "structure": {"cell": {"a": 13.191, "b": 6.405, "c": 7.855, "beta": 107.38}, "sites": [["La", "2a", 0, 0, 0], ["La", "4i", 0.2997, 0, 0.1352], ["La", "4i", 0.3033, 0, 0.6706], ["Bi", "4h", 0, 0.2451, 0.5], ["O", "4i", 0.001, 0, 0.6882], ["O", "4i", 0.4987, 0, 0.6871], ["O", "8j", 0.1552, 0.2475, 0.0755], ["O", "8j", 0.1676, 0.2694, 0.585]], "relaxed_in": "r²SCAN", "starting_structure": "a calculated one from the Alexandria database"}, "ground_state": {"method": "r²SCAN", "program": "dft", "energy_above_hull_meV_per_atom": 83, "magnetic_order": "none"}, "notes_on_the_results": {"notes": ["The plasma frequency is 2.08 eV along b, 0.60 at 12° from c and 0.46 at 12° from the normal to the bc plane, with a root mean square of 1.28. On their own k-mesh, these sums have 0.12 states per eV and atom at the Fermi level.", "The resistivity times λ is 33.9 × 10⁻¹⁶ Ω m² along b, 416 at 10° from c and 737 at 10° from the normal to the bc plane, with a harmonic mean of 90.1.", "Its free electrons move almost only along one direction. Such a metal often opens a gap by a Peierls distortion, which needs a larger cell or less symmetry than the relaxation allows.", "The remaining notes are on the crystal's structure and ground state.", "By the formula's charges, its Bi has a partly filled s shell, so in the real crystal those ions may split into two valences and open a gap. In our tests BaBiO₃, SrBiO₃ and BiO₂ were metals with one Bi site, but had gaps in lower forms with two."]}, "run_times": {"this_property": ["r²SCAN single point with band energies, 5 runs (19 atoms, 144 k-points): from 21 s (bands at 72 k-points) to 46 s (bands at 506 k-points) on 16 vCPUs (AMD EPYC), summing to 2.8 min.", "BoltzTraP2, band interpolation and Boltzmann transport, 3 runs (19 atoms, 2 bands): from 2 s (72 irreducible k-points) to 3 s (506 irreducible k-points) on 4 vCPUs (AMD EPYC), summing to 7 s.", "Together these used 46 vCPU-minutes."]}}